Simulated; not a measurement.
{"fragment": "cyclo[CH(SiI2)CHCHCHCH]", "formula": "SiC5H5I2", "face": "Mo₅Si₃(110)", "about": "Part of a network of reactions for the thermal atomic layer deposition of Mo5Si3 on itself. The slab was cut from the crystal at rev-vdW-DF2's lattice (a = 9.661, c = 4.905 Å), and is 6.8 Å thick, with its lowest 39% of atoms held and Si outermost. In rev-vdW-DF2 it had the lowest surface energy of 18 endings of 3 low-index faces that aren't polar, each in its smallest cell, at chemical potentials midway between those of the film's equilibria with its two neighbouring solids. In rev-vdW-DF2's tests of this slab with Cl, CO and an adatom, a finer k-mesh than the energies' moved an energy of adsorption by up to 0.01 eV (0.7%), a wider cell (where the site was the same) by 0.010 eV (0.5%), and more held layers by 0.11 eV (5.8%), where the percentages are of those energies' mean size.", "method": "Plane-wave PAW DFT. rev-vdW-DF2 made the structures and vibrations, from starts that learned potentials proposed, and r²SCAN+rVV10, optB88-vdW and RPBE are single points on those structures. optB88-vdW is close kin to rev-vdW-DF2, so their agreement shows little, and RPBE has no dispersion, so it binds large fragments too weakly. A star marks what is adsorbed. Each fragment is alone in its cell on a clean face, where a film that grows is crowded and rough. Energies are electronic, with no zero-point energy unless they say so. The slab is Mo30Si24, with its lowest 21 atoms held, in a cell of 1.01 nm² by 22.5 Å, with a dipole correction. Its k-mesh is 2×2 shifted for structures and 3×3 for energies, which are extrapolated from a Gaussian smearing of 0.2 eV. Each energy had a search for lower electronic states. rev-vdW-DF2's also tested for a magnet, and the other methods have spin only where it found one. Free molecules and solids were relaxed in rev-vdW-DF2 too, in cells and meshes of their own, and each method has one cutoff for them and the slab. Atoms count as bonded within 1.22 times the sum of their covalent radii plus 0.1 Å, and hollows of different stacking aren't told apart. Wavenumbers are with the slab held still, so by the reduced mass the stretch of a bond to one of its atoms is too low, by up to about half where that atom is much the lighter.", "search": "The learned potential PET-MAD relaxed 112 starts, which were made by docking it at random sites. It then tried 96 changes to the lowest. Another learned potential relaxed 144 more starts. DFT relaxed 5 of the proposed structures.", "known_errors": ["Against 9 binding energies of H, O and small molecules on Ru, Rh and Ir, derived from measurements, the mean absolute error was 0.33 eV (29% of the mean size) in rev-vdW-DF2, 0.49 (43%) in r²SCAN+rVV10, 0.33 (29%) in optB88-vdW and 0.29 (25%) in RPBE. In rev-vdW-DF2, all of them were too strong. RPBE's error is mostly that of NH₃ and two alkanes, which it binds too weakly or not at all. In rev-vdW-DF2, 7 differences between them of over 0.2 eV (0.61 on average) were 25% off, and 100% had the right sign. So rev-vdW-DF2 missed our pass mark (0.2 eV and 25%, with differences under 50% off and 85% right in sign). Trends between faces are barely tested. No measured case had a halogen, a precursor or a large ligand, or was on Mo or a compound.", "A random 75 early fragments were searched again, about three times as hard and from another seed. In rev-vdW-DF2 that found a state over 0.1 eV lower (3% of a mean formation energy) in 6 of them, by at most 0.8 eV. The larger ones among them had had about 50 to 65 starts on PET-MAD, where later ones have 112."], "first_starts_that_became_something_else_on_PET-MAD": {"cyclo[CH(SiI)CHCHCHCH]* + I*": 22, "cyclo[CH(Si)CHCHCHCH]* + 2 I*": 6, "cyclo[CCHCH(SiI2)CHCH]* + H*": 2, "[I][Si]12([I])[CH]3[CH][CH][CH]1[CH]32*": 1, "others": 6}, "formation_energy_eV": {"reaction": "2 HI(g) + SiH4(g) + 5 CH4(g) → cyclo[CH(SiI2)CHCHCHCH]* + 10.5 H2(g)", "rev-vdW-DF2": 2.04, "r²SCAN+rVV10": 2.7, "optB88-vdW": 2.01, "RPBE": 4.71, "range": "2.70 eV, 94% of their mean size (0.69 eV without RPBE)", "signs": "agree"}, "in_rev-vdW-DF2": {"bonded": "Si to 1 Mo and 1 Si; I to 1 Mo; C to 1 Si (×2)", "bonds_to_the_slab_Å": {"Si2–Mo(s)": [2.49], "Si2–Si(s)": [2.85], "I3–Mo(s)": [2.92], "C10–Si(s)": [1.95], "C12–Si(s)": [1.93]}, "own_bonds_Å": {"I1–Si2": 2.57, "Si2–I3": 2.65, "Si2–C4": 1.95, "C4–C6": 1.5, "C6–C8": 1.34, "C8–C10": 1.49, "C4–C12": 1.55, "C10–C12": 1.57}, "bader_charge_e": -1.38, "bader_charges_e": {"I1": -0.47, "Si2": 1.14, "I3": -0.37, "C4": -0.58, "C6": -0.04, "C8": -0.04, "C10": -0.57, "C12": -0.6}, "work_function_eV": {"clean": 4.92, "with_it": 4.61}, "d_band_centre_of_the_bonded_atoms_when_clean_eV": -0.32, "largest_move_of_a_slab_atom_Å": 0.19, "poses_and_their_eV_above_it_on_the_structures_mesh": [["Si to 1 Mo and 1 Si; I to 1 Mo; C to 1 Si (×2)", 0.0], ["Si to 1 Mo; C to 1 Si (×2)", 0.08], ["I to 1 Mo; Si to 1 Mo and 1 Si; C to 1 Si (×2)", 0.17], ["I to 2 Mo; Si to 1 Mo and 1 Si; C to 1 Si (×2); C to 2 Mo; C to 1 Mo", 0.42]], "structure_Å": "I1 0.00 0.00 2.83; Si2 1.56 -1.60 1.57; I3 0.17 -3.79 2.07; C4 3.15 -1.72 2.69; H5 2.95 -1.11 3.59; C6 3.52 -3.13 3.05; H7 2.85 -3.79 3.61; C8 4.75 -3.48 2.64; H9 5.21 -4.45 2.79; C10 5.45 -2.37 1.93; H11 6.40 -2.08 2.42; C12 4.39 -1.21 1.90; H13 4.79 -0.27 2.31; Mo(s) 1.72 -1.67 -0.92; Si(s) 2.23 0.69 0.00; Mo(s) -0.12 -3.77 -0.84; Si(s) 5.87 -2.76 0.06; Si(s) 4.06 -0.98 0.02"}, "doubts": ["Some of these results are doubtful; see the notes after them."], "notes_on_the_results": {"doubts": ["In DFT 1 of its 5 starts didn't stay whole, and the lowest of those became cyclo[CH(SiI)CHCHCHCH]* + I*, so this minimum may be a high and short-lived one, whose energy is no guide to how strongly the face binds it."]}, "run_times": ["a search for a fragment's poses with the learned potential PET-MAD (67 atoms): 576 s on 16 vCPUs (AMD EPYC).", "relaxations with a learned potential, and not DFT (67 atoms): 22 s on one shared H100.", "rev-vdW-DF2 relaxation of a slab, 6 runs (54 to 67 atoms): 20 to 149 s each on 16 vCPUs (AMD EPYC, Intel Xeon).", "rev-vdW-DF2 single point on a slab, with a search for lower electronic states, 4 runs (54 to 67 atoms): 14 to 239 s each on 16 vCPUs (AMD EPYC, Intel Xeon).", "r²SCAN+rVV10 single point on a slab, with a search for lower electronic states, 2 runs (54 to 67 atoms): 105 to 459 s each on 16 vCPUs (Intel Xeon).", "optB88-vdW single point on a slab, with a search for lower electronic states, 2 runs (54 to 67 atoms): 19 to 109 s each on 16 vCPUs (AMD EPYC, Intel Xeon).", "RPBE single point on a slab, with a search for lower electronic states, 2 runs (54 to 67 atoms): 16 to 41 s each on 16 vCPUs (AMD EPYC, Intel Xeon).", "rev-vdW-DF2 force constants of an adsorbate by finite differences in the DFT code, 3 runs (67 atoms): 258 to 494 s each on 16 vCPUs (AMD EPYC, Intel Xeon)."]}